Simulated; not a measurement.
{"formula": "EuMgF4", "space_group": "Cmcm", "property": "phonon spectrum", "method": {"name": "harmonic phonons by finite displacements in r²SCAN", "program": "Our DFT code for the forces and phonopy 4.13 for the interpolation, with our own scripts for the force constants and sums", "known_error": "In our tests of r²SCAN, 11 of 136 crystals with a measured structure had an imaginary mode, and in 7 crystals whose lowest mode was at 20i to 73i cm⁻¹, VASP's lay within 9 cm⁻¹ of it."}, "notes": ["The force constants are from frozen waves at 6 distinct wavevectors, on a superlattice that is at least 8 Å across.", "The LO–TO splitting is from Born charges and ε∞ found by perturbation theory in our DFT code with PBEsol+U, on the crystal as relaxed in PBEsol+U, with a U of 8.8 eV on Eu, so the longitudinal modes and the highest frequency are less sure than the rest.", "The optical frequencies at Γ are without the shift of the longitudinal modes.", "The zone's boundary is listed only where a wave doubles the cell.", "The dispersion's lines are in the reciprocal axes of the conventional cell, and run from Γ up to the wave that doubles the primitive cell. A point with * is interpolated, which is least sure for the lowest branches, and can make a real mode imaginary. At ζ = 0 the longitudinal modes have their shift for that direction. On a superlattice under 10 Å across, a low mode with * can be off by half or more, as one was in our test of HfVGe.", "A negative frequency is an imaginary one.", "Wavevectors q are in the reciprocal axes of the conventional cell. After ≡ comes the shortest equivalent one.", "The remaining notes are on the crystal's structure and ground state.", "A real form can lie above another if it is made at high pressure or temperature. DFT can also misrank two forms, as r²SCAN puts rutile above anatase, and hcp Co above bcc.", "r²SCAN can make the volume of a compound of divalent Eu 5% too small.", "r²SCAN puts europium's filled 4f states too high, so the real gap may be much wider than r²SCAN's.", "r²SCAN can choose the wrong magnetic order, or give one to a crystal that really has none."], "caution": "Some of these results are doubtful; see the notes after them.", "values": {"has_imaginary_modes": true, "most_imaginary_frequency_cm-1": -111, "most_imaginary_at": "Γ", "highest_frequency_cm-1": 651, "optical_frequencies_at_gamma_cm-1": [-111, 78, 78, 79, 80, 82, 92, 123, 130, 177, 189, 192, 195, 204, 213, 255, 271, 289, 292, 303, 319, 324, 334, 337, 347, 356, 428, 430, 435, 479, 509, 581, 610], "highest_longitudinal_frequency_at_gamma_cm-1": 651, "frequencies_at_zone_boundary_cm-1": {"q = (1/2, 1/2, 0)": [-104, -88, 24, 34, 56, 59, 67, 109, 136, 143, 143, 173, 176, 199, 207, 235, 240, 264, 266, 270, 294, 302, 318, 321, 327, 332, 353, 359, 389, 415, 425, 459, 472, 502, 581, 607], "q = (1, 0, 0) ≡ (0, 1, 0)": [-98, 30, 37, 48, 67, 68, 83, 90, 97, 123, 125, 128, 179, 182, 187, 188, 205, 229, 255, 266, 302, 307, 308, 311, 319, 324, 338, 364, 390, 426, 432, 453, 471, 512, 582, 648], "q = (1/2, 1/2, 1/2)": [-66, -66, 55, 55, 71, 71, 80, 80, 143, 143, 154, 154, 211, 211, 222, 222, 237, 237, 273, 273, 292, 292, 322, 322, 340, 340, 370, 370, 382, 382, 435, 435, 484, 484, 597, 597], "q = (1, 0, 1/2) ≡ (0, 1, 1/2)": [32, 32, 68, 68, 89, 89, 106, 106, 111, 111, 136, 136, 173, 173, 202, 202, 250, 250, 259, 259, 267, 267, 308, 308, 323, 323, 342, 342, 412, 412, 430, 430, 519, 519, 601, 601], "q = (0, 0, 1/2)": [50, 50, 72, 72, 84, 84, 104, 104, 108, 108, 123, 123, 163, 163, 200, 200, 249, 249, 260, 260, 264, 264, 321, 321, 323, 323, 348, 348, 423, 423, 430, 430, 494, 494, 613, 613]}, "dispersion_cm-1": {"(ζ, 0, 0)": {"ζ = 0": [-111, 0, 0, 0, 78, 78, 79, 80, 82, 116, 123, 130, 177, 189, 192, 195, 204, 215, 255, 289, 292, 303, 319, 324, 334, 337, 347, 356, 368, 428, 435, 479, 500, 509, 581, 610], "ζ = 1/2*": [-102, -91, 36, 36, 48, 59, 66, 110, 136, 143, 144, 175, 181, 187, 214, 226, 250, 259, 269, 271, 290, 301, 322, 325, 325, 332, 349, 359, 401, 402, 430, 457, 472, 503, 581, 607], "ζ = 1": [-98, 30, 37, 48, 67, 68, 83, 90, 97, 123, 125, 128, 179, 182, 187, 188, 205, 229, 255, 266, 302, 307, 308, 311, 319, 324, 338, 364, 390, 426, 432, 453, 471, 512, 582, 648]}, "(0, ζ, 0)": {"ζ = 0": [-111, 0, 0, 0, 78, 79, 80, 82, 92, 123, 130, 143, 181, 189, 192, 195, 204, 213, 255, 271, 289, 292, 312, 319, 324, 334, 347, 356, 377, 428, 430, 456, 479, 509, 581, 651], "ζ = 1/2*": [-105, 18, 24, 41, 64, 74, 83, 88, 95, 123, 130, 135, 179, 187, 189, 189, 205, 222, 255, 269, 294, 297, 311, 319, 323, 324, 346, 357, 385, 427, 431, 454, 475, 510, 582, 649], "ζ = 1": [-98, 30, 37, 48, 67, 68, 83, 90, 97, 123, 125, 128, 179, 182, 187, 188, 205, 229, 255, 266, 302, 307, 308, 311, 319, 324, 338, 364, 390, 426, 432, 453, 471, 512, 582, 648]}, "(0, 0, ζ)": {"ζ = 0": [-107, 0, 0, 0, 78, 78, 79, 80, 92, 123, 127, 130, 177, 189, 195, 204, 213, 231, 255, 271, 289, 303, 306, 319, 324, 334, 337, 356, 392, 428, 430, 435, 479, 509, 610, 630], "ζ = 1/4*": [-67, 29, 49, 59, 76, 77, 86, 91, 94, 122, 128, 137, 170, 175, 194, 210, 224, 231, 256, 267, 283, 284, 315, 320, 324, 330, 345, 350, 415, 418, 429, 430, 496, 497, 607, 625], "ζ = 1/2": [50, 50, 72, 72, 84, 84, 104, 104, 108, 108, 123, 123, 163, 163, 200, 200, 249, 249, 260, 260, 264, 264, 321, 321, 323, 323, 348, 348, 423, 423, 430, 430, 494, 494, 613, 613]}}, "density_of_states": {"bin_width_cm-1": 40, "percent_of_modes": [3, 10, 10, 6, 6, 9, 10, 8, 11, 5, 6, 3, 5, 0, 2, 3, 0], "percent_imaginary": 4.0}, "mean_frequency_cm-1": null, "zero_point_energy_meV_per_atom": null, "vibrational_entropy_J_per_K_mol_atoms": null, "isochoric_heat_capacity_J_per_K_mol_atoms": null}, "structure": {"cell": {"a": 4.04, "b": 14.453, "c": 5.515}, "sites": [["Eu", "4c", 0, 0.3396, 0.25], ["Mg", "4c", 0, 0.0911, 0.25], ["F", "4a", 0, 0, 0], ["F", "4c", 0, 0.5991, 0.25], ["F", "8f", 0, 0.1886, 0.0022]], "relaxed_in": "r²SCAN", "starting_structure": "a calculated one from the Materials Project"}, "ground_state": {"method": "r²SCAN", "program": "our DFT code", "energy_above_hull_meV_per_atom": 54, "magnetic_order": "ferromagnetic", "kind_of_order_is_decided_in_this_method": false}, "notes_on_the_results": {"notes": ["There are imaginary modes at 4 of the 6 wavevectors that were calculated. The lowest calculated mode is 111i cm⁻¹ at Γ. It has 92% of its kinetic energy on F. F moves furthest. So the crystal would distort at 0 K, unless zero-point motion prevents it. Heat can make such a structure stable, which harmonic phonons can't show.", "The sums over the modes don't count as values, since they need every mode to be real. With every imaginary mode, which is 4.0% of all, taken as a real one of the same size, the sums over the zone give a mean frequency of 259 cm⁻¹, a zero-point energy of 48.1 meV per atom, and at 298 K an entropy of 27.6 and a heat capacity of 21.3 J/(K·mol of atoms). The lowest gap in the spectrum runs from 529 to 581 cm⁻¹.", "The forces are those of its calculated ferromagnetic order at 0 K.", "The remaining notes are on the crystal's structure and ground state.", "Another structure of this formula, one built by analogy in space group Cmc2_1, lies 35 meV per atom below the crystal.", "The magnetic order is undecided, since the lowest states are too close to rank with confidence.", "The gap depends on the order: in r²SCAN and on the same k-points, another state, with opposed spins and no net moment, has a gap that is 0.21 eV wider."]}, "run_times": {"this_property": ["Our DFT code, r²SCAN single point, 56 runs (spin-polarised): from 15 s (12 atoms, 384 k-points) to 2.3 min (24 atoms, 192 k-points) on 16 vCPUs (AMD EPYC), summing to 76 min.", "Our DFT code, PBEsol+U single point, 2 runs (12 atoms, spin-polarised): 11 s (72 k-points) and 18 s (216 k-points) on 4 vCPUs (AMD EPYC).", "Our DFT code, PBEsol+U relaxation (12 atoms, 72 k-points, spin-polarised, 7 steps): 25 s on 4 vCPUs (AMD EPYC).", "Our DFT code, PBEsol+U single point with band energies (12 atoms, 216 k-points, bands at 84 k-points, spin-polarised): 15 s on 16 vCPUs (AMD EPYC).", "Our DFT code, PBEsol+U single point with band energies (12 atoms, 216 k-points, bands at 15 k-points, spin-polarised): 18 s on 4 vCPUs (AMD EPYC).", "Our DFT code, PBEsol+U DFPT permittivity and Born charges with their ground state (12 atoms, 48 k-points, further k-points of its own for the field's response, spin-polarised): 17 s on 16 vCPUs (AMD EPYC).", "phonopy, phonon spectrum and thermal properties from given force constants (12 atoms): 3 s on 4 vCPUs (AMD EPYC).", "phonopy, phonon density of states from given force constants (12 atoms): 4 s on 4 vCPUs (AMD EPYC).", "phonopy, phonon dispersion from given force constants (12 atoms): 2 s on 4 vCPUs (AMD EPYC).", "Together these used 20 vCPU-hours."]}}